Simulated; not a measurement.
{"molecule": "Ni(NH3)", "what": "How amminenickel ionises, takes up an electron and breaks into ions, in the gas", "formula": "H3NNi", "ligands": {"NH3": "ammine"}, "about": "Each species is calculated as one molecule in vacuum, in its lowest form found. Molecules are chosen to fill series, and some have never been made.", "series": ["The ions of M(NH3), in the gas", "The ions of NiL (L neutral), in the gas", "The ions of Ni(CO)ₙ(NH3), in the gas", "Ions by the loss of NH3 from M(NH3), in the gas", "Ions by the loss of L from NiL (L neutral), in the gas", "Ions by the loss of NH3 from Ni(CO)ₙ(NH3), in the gas"], "method": {"program": "PySCF 2.15.1, with density fitting. Our own code converges most of its orbitals, by direct minimisation, moves the atoms, and does some of its sums in a faster order.", "structures": "Relaxed in ωB97X-D3(BJ) and def2-TZVP (def2-SVP on C and H past 12 atoms), with core potentials beyond Kr, and with diffuse s and p functions for an anion. Differences of its forces gave the harmonic vibrations. Hirshfeld's charges and spins rest on spherical, spin-restricted Hartree–Fock atoms in their ground configurations, with fractional fillings.", "search": "A neutral's shapes, conformers and spins were searched with the learned potential OrbMol-v2, and then with DFT. Each ion was relaxed in its likely spins, first in def2-SVP, from the neutral's structure, from forms that the potential proposed and, with up to 8 atoms, from stretched and bent ones. It's the lowest form that any start reached, even if its bonds changed. Other isomers weren't searched for, and may lie lower.", "energies": "Differences of single points on those structures, with all electrons and scalar relativity (X2C), in x2c-TZVPPall with diffuse s, p and d functions (on H, x2c-TZVPall with a diffuse s). Each electronic state is the lowest found in ωB97X-D3(BJ), and the other methods start from it. Open shells are unrestricted, and so is a singlet where that was found to lower it. The main method is ωB97M-V, whose VV10 term is added after convergence, and B2GP-PLYP is a double hybrid. Each species has the spin that is lowest in ωB97M-V, unless all three other functionals put another lower. PBE0, and r²SCAN more so, tend to spread a hole or an extra electron too widely, which makes such ions too stable. An anion counts only if it holds its electron, in ωB97M-V and at its own structure, since the energy of one that doesn't depends on the basis.", "CCSD(T)": "On BHandHLYP's determinant of the same state, in x2c-QZVPPall with diffuse s to f functions (on H, x2c-TZVPPall with diffuse s and p). The empty orbitals are cut to the natural ones with fillings over about 10⁻⁴, and MP2 adds the rest. The valence is correlated, with the outer core of groups 1 to 12 and the filled d shell of groups 13 and 14. It isn't extrapolated to a complete basis.", "shared_terms": "Every method's value includes the same spin–orbit shift, from two-component X2C with Boettger's screening, in a split-valence basis, with 30% exact and 70% non-collinear Slater exchange, whose spin part is scaled where a transition metal's spin would otherwise change. In tests that scaling itself lowered a state by up to 0.14 eV (2% of an ionisation energy), and which states had it isn't recorded. The shift can also miss much of a degenerate level's lowering, which matters most in small radicals of heavy metals. Adiabatic values and thresholds are for 0 K, with the same unscaled zero-point energies. Vertical ones have none. An affinity is positive where the anion lies below the neutral.", "neutrals_whose_search_was_refined_in_PBE0-D3(BJ)_in_dft": ["NH3"]}, "checks_against_measurements": ["On 24 measured vertical ionisation energies of transition metals' compounds (d⁰ and d¹⁰ halides and oxides, metallocenes and two carbonyls), ωB97M-V is off by a mean of 0.22 eV (2.3%), which passes the limit of 5% that was set beforehand, as do its trends. It had no case like this one, so this counts as unchecked.", "On 23 measured adiabatic ionisation energies of transition metals' compounds (small oxides, carbonyls, Cp compounds and three monofluorides), ωB97M-V is off by a mean of 0.22 eV (2.9%), which passes the limit of 5% that was set beforehand, as do its trends. It had no case like this one, so this counts as unchecked.", "On 36 measured adiabatic electron affinities of transition metals' compounds (mostly oxides and carbonyls, with only two halides), ωB97M-V is off by a mean of 0.20 eV (9.8%), which passes the limit of 12% that was set beforehand, as do its trends. It had no case like this one, so this counts as unchecked.", "On 14 measured vertical detachment energies (two thirds of them of metal halides' closed-shell anions), ωB97M-V is off by a mean of 0.13 eV (2.7%), but that is too few to judge. It gave no value for 1 more. Its mean signed error is -2.0%, and its largest is 0.22 eV. Its differences between related molecules are 17% off, and 5 of the 5 that are clearly not zero have the right sign. The other methods' mean errors are PBE0-D3(BJ) 11.1% on 14, r²SCAN-D4 15.0% on 14, B2GP-PLYP-D3(BJ) 5.4% on 14, CCSD(T) 1.2% on 14.", "On 16 measured thresholds of dissociative ionisation (of halomethanes, three hydrides and three carbonyls), ωB97M-V is off by a mean of 0.25 eV (2.1%), which passes the limit of 3% that was set beforehand, as do its trends. It had no case like this one, so this counts as unchecked.", "Vertical affinities and the other thresholds have no check of their own."], "check_of_the_search": "120 of these molecules, of up to 25 atoms, were drawn at random and calculated again from other starts, with twice the search. Of 63 main-group ones, 59 kept their ionisation energies and adiabatic affinity within 0.05 eV (about 0.5% of an ionisation energy), and in 1 a value changed by over 0.2 eV or only one search found the ion. Of 57 with a transition metal, 54 kept their ionisation energies and adiabatic affinity within 0.05 eV (about 0.5% of an ionisation energy), and in none a value changed by over 0.2 eV or only one search found the ion.", "check_in_a_second_code": "Psi4 1.11 repeated ωB97M-V's single points for 56 small molecules drawn at random, from its own first guess and with no search for the electronic state. Of 99 adiabatic ionisation energies and affinities, 88 agree within 0.02 eV (about 0.2% of an ionisation energy, or 1% of an affinity), and 9 differ by over 0.1 eV. In 8 of those Psi4's total energies are the higher, as they would be if it stopped in a higher state. The median difference is 0.3 meV. ", "doubts": ["Some of these results are doubtful; see the notes after them."], "ionisation": {"vertical_ionisation_energy": {"eV": {"ωB97M-V": 5.64, "PBE0-D3(BJ)": 5.82, "r²SCAN-D4": 6.09, "B2GP-PLYP-D3(BJ)": 5.7, "CCSD(T)": 5.77}, "agreement": "They agree on its sign, and span 0.45 eV (8% of ωB97M-V's).", "of_which_eV": {"spin–orbit": -0.01}}, "adiabatic_ionisation_energy": {"eV": {"ωB97M-V": 5.64, "PBE0-D3(BJ)": 5.83, "r²SCAN-D4": 6.08, "B2GP-PLYP-D3(BJ)": 5.71, "CCSD(T)": 5.76}, "agreement": "They agree on its sign, and span 0.44 eV (8% of ωB97M-V's).", "of_which_eV": {"zero-point": 0.04, "spin–orbit": -0.01}}, "the_ion's_relaxation_from_the_neutral's_structure_in_ωB97M-V_eV": -0.02, "the_orbital_that_is_emptied_in_ωB97M-V": {"percent_on": {"Ni 4s": 84, "Ni 3d": 5, "beyond the free atoms' filled and partly filled shells": 5}, "rms_radius_Å": 2.0, "note": "One of the two states is a broken-symmetry singlet, which can make this orbital too local.", "without_that_electron_it_is_a": "doublet"}}, "attachment": {"vertical_electron_affinity": {"eV": {"ωB97M-V": 0.21, "PBE0-D3(BJ)": 0.35, "r²SCAN-D4": 0.39, "B2GP-PLYP-D3(BJ)": 0.31, "CCSD(T)": 0.49}, "agreement": "They agree on its sign, and span 0.28 eV (133% of ωB97M-V's).", "of_which_eV": {"spin–orbit": -0.01}}, "anion's_vertical_detachment_energy": {"the_ion_is": "loosely held pieces", "eV": {"ωB97M-V": 1.15, "PBE0-D3(BJ)": 1.23, "r²SCAN-D4": 1.2, "B2GP-PLYP-D3(BJ)": 1.47, "CCSD(T)": 1.4}, "agreement": "They agree on its sign, and span 0.32 eV (28% of ωB97M-V's).", "of_which_eV": {"spin–orbit": 0.01}}, "the_extra_electron's_orbital_in_the_relaxed_anion_in_ωB97M-V": {"percent_on": {"Ni 3d": 95}, "rms_radius_Å": 0.9, "without_that_electron_it_is_a": "triplet"}, "notes": ["Ni(NH3)⁻ has 1 stretched or broken Ni–N bond (3.59 Å). Without the long bond, its pieces are Ni (Hirshfeld charge -0.86) and NH3 (Hirshfeld charge -0.14).", "A spectrum is unlikely to show the adiabatic value, since that form is so unlike the neutral, and a barrier may lie between them.", "In the search's def2-SVP, the lowest form with the neutral's bonds is a doublet 0.4 eV higher, which may not be a minimum."]}, "breaking": {"a_threshold_is": "The least energy that an electron has to bring, for two parts at rest in their lowest forms. An ion can appear later than that, since no barrier or rate of breaking is calculated, and attachment happens only at the molecule's resonances, which aren't calculated either. A negative threshold means that the step gives out energy. To break a bond into neutrals or an ion pair, an electron usually has to excite the molecule first, which can take several eV more than the energy given. Only the breaks that are listed were calculated, and another, such as one within a ligand or the loss of H2 or HX, may need less.", "breaks": [{"parts": [{"species": "Ni", "name": "nickel atom", "spins": {"Ni": "triplet", "Ni⁺": "doublet", "Ni⁻": "doublet"}, "in_ωB97M-V_eV": {"adiabatic ionisation energy": 7.5, "adiabatic electron affinity": 1.06}}, {"species": "NH3", "name": "ammonia", "spins": {"NH3": "singlet", "NH3⁺": "doublet"}, "in_ωB97M-V_eV": {"adiabatic ionisation energy": 10.12}, "notes": ["No form of NH3⁻ was found that holds its electron and lies less than 1 eV above NH3, in ωB97X-D3(BJ) and without zero-point energy."]}], "thresholds": [{"bond dissociation energy at 0 K": "Ni(NH3) → Ni + NH3", "eV": {"ωB97M-V": 0.71, "PBE0-D3(BJ)": 0.68, "r²SCAN-D4": 0.69, "B2GP-PLYP-D3(BJ)": 0.66, "CCSD(T)": 0.8}, "agreement": "They agree on its sign, and span 0.14 eV (20% of ωB97M-V's).", "of_which_eV": {"zero-point": -0.08, "spin–orbit": -0.01}}, {"dissociative ionisation": "e⁻ + Ni(NH3) → Ni⁺ + NH3 + 2 e⁻", "eV": {"ωB97M-V": 8.21, "PBE0-D3(BJ)": 8.51, "r²SCAN-D4": 8.97, "B2GP-PLYP-D3(BJ)": 8.31, "CCSD(T)": 8.39}, "agreement": "They agree on its sign, and span 0.76 eV (9% of ωB97M-V's).", "of_which_eV": {"zero-point": -0.08, "spin–orbit": -0.03}}, {"dissociative ionisation": "e⁻ + Ni(NH3) → Ni + NH3⁺ + 2 e⁻", "eV": {"ωB97M-V": 10.83, "PBE0-D3(BJ)": 10.7, "r²SCAN-D4": 10.62, "B2GP-PLYP-D3(BJ)": 10.71, "CCSD(T)": 10.93}, "agreement": "They agree on its sign, and span 0.31 eV (3% of ωB97M-V's).", "of_which_eV": {"zero-point": -0.13, "spin–orbit": -0.01}}, {"dissociative attachment": "e⁻ + Ni(NH3) → Ni⁻ + NH3", "eV": {"ωB97M-V": -0.35, "PBE0-D3(BJ)": -0.32, "r²SCAN-D4": -0.29, "B2GP-PLYP-D3(BJ)": -0.33, "CCSD(T)": -0.38}, "of_which_eV": {"zero-point": -0.08, "spin–orbit": -0.02}}, {"ion pair": "e⁻ + Ni(NH3) → Ni⁻ + NH3⁺ + e⁻", "eV": {"ωB97M-V": 9.77, "PBE0-D3(BJ)": 9.69, "r²SCAN-D4": 9.65, "B2GP-PLYP-D3(BJ)": 9.72, "CCSD(T)": 9.75}, "agreement": "They agree on its sign, and span 0.12 eV (1% of ωB97M-V's).", "of_which_eV": {"zero-point": -0.13, "spin–orbit": -0.02}}]}], "notes": ["In ωB97M-V the lowest dissociative ionisation here is e⁻ + Ni(NH3) → Ni⁺ + NH3 + 2 e⁻, at 8.21 eV. It's the lowest in the other methods too."]}, "structures": [{"species": "Ni(NH3)", "spin": "singlet", "⟨S²⟩_in_ωB97M-V": 0.83, "spins_relaxed": ["singlet", "triplet"], "electronic_energies_of_other_low_spins_over_this_one_eV": {"triplet": {"ωB97M-V": 0.13, "PBE0-D3(BJ)": 0.08, "r²SCAN-D4": -0.1, "B2GP-PLYP-D3(BJ)": 0.07}}, "starts_relaxed": {"by the learned potential": 66, "by DFT": 10}, "in_ωB97X-D3(BJ)": {"parts": [{"part": "Ni", "count": 1, "Hirshfeld_spin": -0.07}, {"part": "NH3", "count": 1, "distances_Å": {"Ni–N": 2.03}, "Hirshfeld_spin": 0.07}], "zero_point_energy_eV": 1.02, "harmonic_wavenumbers_cm⁻¹": "289 511 511 1170 1656 1656 3475 3595 3595", "atoms_Å": "Ni 0.000 0.000 0.000; N 0.367 0.760 -1.846; H -0.410 1.336 -2.156; H 1.205 1.334 -1.838; H 0.499 0.014 -2.522"}}, {"species": "Ni(NH3)⁺", "spin": "doublet", "⟨S²⟩_in_ωB97M-V": 0.75, "spins_relaxed": ["doublet", "quartet"], "starts_relaxed": {"by the learned potential": 14, "by DFT": 4}, "in_ωB97X-D3(BJ)": {"parts": [{"part": "Ni", "count": 1, "Hirshfeld_charge_e": 0.61, "Hirshfeld_spin": 0.98}, {"part": "NH3", "count": 1, "distances_Å": {"Ni–N": 1.995}, "Hirshfeld_charge_e": 0.39, "Hirshfeld_spin": 0.01}], "zero_point_energy_eV": 1.055, "harmonic_wavenumbers_cm⁻¹": "393 676 677 1337 1666 1666 3477 3566 3567", "atoms_Å": "Ni 0.000 0.000 0.000; N 0.364 0.780 -1.799; H -0.395 1.377 -2.123; H 1.206 1.352 -1.811; H 0.492 0.064 -2.513"}}, {"species": "Ni(NH3)⁻", "spin": "doublet", "⟨S²⟩_in_ωB97M-V": 0.75, "starts_relaxed": {"by the learned potential": 10, "by DFT": 3}, "in_ωB97X-D3(BJ)": {"parts": [{"part": "Ni", "count": 1, "Hirshfeld_charge_e": -0.86, "Hirshfeld_spin": 1.01}, {"part": "NH3", "count": 1, "distances_Å": {"Ni–N": 3.594}, "Hirshfeld_charge_e": -0.14, "Hirshfeld_spin": -0.01}], "zero_point_energy_eV": 0.958, "harmonic_wavenumbers_cm⁻¹": "66 141 151 1182 1672 1687 3433 3533 3584", "atoms_Å": "Ni 0.000 0.000 0.000; N -0.813 0.457 -3.471; H 0.126 0.097 -3.619; H -1.059 0.095 -2.547; H -0.688 1.453 -3.308"}}], "notes_on_the_results": {"doubts": ["The methods disagree on the spin of Ni(NH3): the triplet is lower in r²SCAN-D4, by up to 0.10 eV. The relaxed Ni(NH3) is taken as the singlet in every method.", "In ωB97M-V, Ni(NH3) is a mixture of spins (⟨S²⟩ is 0.83, against 0.00 for a pure singlet), and no energy is corrected for that.", "In r²SCAN-D4, Ni slid away from the electronic state that it started in.", "In ωB97M-V and PBE0-D3(BJ), Ni(NH3) at the anion's structure slid away from the electronic state that it started in."]}, "run_times": ["search over shapes, conformers and spins, with the learned potential OrbMol-v2 (5 atoms): 26 s on 4 vCPUs (AMD EPYC).", "ωB97X-D3(BJ) relaxations of a neutral species, with its vibrations, and its single points in four functionals and with spin–orbit coupling, and its ions at that structure, its Hartree–Fock orbitals and its dipole in small fields, in PySCF, 3 runs (1 to 5 atoms): 23 to 449 s each on 4 vCPUs (AMD EPYC).", "CCSD(T) in a quadruple-zeta basis, in PySCF, 3 runs (5 atoms): 87 to 374 s each on 8 vCPUs (AMD EPYC).", "search over the ions' shapes, conformers and spins, with the learned potential OrbMol-v2, 2 runs (4 to 5 atoms): 15 to 17 s each on 4 vCPUs (AMD EPYC).", "ωB97X-D3(BJ) relaxations of a cation, with its vibrations, and its single points in four functionals and with spin–orbit coupling, in PySCF, 3 runs (1 to 5 atoms): 30 to 156 s each on 4 vCPUs (AMD EPYC).", "ωB97X-D3(BJ) relaxations of an anion, with its vibrations, and its single points in four functionals and with spin–orbit coupling, in PySCF, 2 runs (1 to 5 atoms): 99 to 314 s each on 4 vCPUs (AMD EPYC).", "CCSD(T) in a quadruple-zeta basis, in PySCF, 5 runs (1 to 4 atoms): 7 to 70 s each on 4 vCPUs (AMD EPYC).", "ωB97X-D3(BJ) relaxations of an anion, in PySCF (4 atoms): 21 s on 4 vCPUs (AMD EPYC).", "a repeat of two charges' ωB97M-V single points, for the orbital between them, in PySCF, 2 runs (5 atoms): 41 to 43 s each on 4 vCPUs (AMD EPYC)."]}